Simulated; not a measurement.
{"formula": "Zr5Mn4Au", "space_group": "P4/mmm", "property": "magnetic moments under pressure", "method": {"name": "r²SCAN, from cells of slightly less and more volume with the shape and atoms relaxed, at 0 K", "program": "dft", "known_error": "In our tests of r²SCAN on three strongly magnetic metals, the net moment's fall with pressure was within 12% of the measured one in two of them, but three times too small in YFe₂, and in 29 crystals whose d ln m/d ln V was 1 or more, another meta-GGA found no magnetic order in half, and typically differed by a factor of two in the rest."}, "notes": ["r²SCAN can give V, Cr or Mn moments that are too large, or that the real metal lacks, and may then make it far too soft. In one test, on ten metals in which a third or more of the atoms were of those elements and had at least 1 μB, three bulk moduli were 24 to 43% below the measured ones, and the rest within 18%.", "The values leave out spin–orbit coupling.", "The remaining notes are on the crystal's structure and ground state.", "r²SCAN can give a metal moments that are too large, or that the real one lacks, and can choose the wrong order.", "r²SCAN's large moments on Mn made several metals' volumes over 5% too large in our tests."], "caution": "The crystal's structure or ground state is in some doubt; see the notes after the results.", "values": {"log_moment_slope_with_log_volume": 0.84, "hydrostatic_bulk_modulus_GPa": 90.9}, "structure": {"cell": {"a": 3.12, "c": 19.677}, "sites": [["Zr", "1a", 0, 0, 0], ["Zr", "2g", 0, 0, 0.2002], ["Zr", "2g", 0, 0, 0.3965], ["Mn", "2h", 0.5, 0.5, 0.0983], ["Mn", "2h", 0.5, 0.5, 0.2993], ["Au", "1d", 0.5, 0.5, 0.5]], "relaxed_in": "r²SCAN", "starting_structure": "a guess, made by putting other elements into a known structure and scaling its cell"}, "ground_state": {"method": "r²SCAN", "program": "dft", "energy_above_hull_meV_per_atom": 121, "magnetic_order": "antiferromagnetic", "kind_of_order_is_decided_in_this_method": false}, "notes_on_the_results": {"notes": ["With 2% less and more volume (steps of 0.02 in ln V), and the shape and atoms relaxed, in the same magnetic order, the pressure changes by +1.89 and −1.75 GPa, which is a bulk modulus of 90.9 GPa. Each 1% of volume changes a by 0.33% and c by 0.34%.", "The integral of the spin density's size, which is 1.94 μB per atom, changes by −1.71% when squeezed and by +1.66% when stretched, so d ln m/d ln V is 0.84.", "The remaining notes are on the crystal's structure and ground state.", "The crystal's relaxation moved far from the starting structure.", "The magnetic order is undecided, since the lowest states are too close to rank with confidence."]}, "run_times": {"this_property": ["r²SCAN relaxation in a fixed cell, 5 runs (20 atoms, 242 k-points, spin-polarised): from 45 s (2 steps) to 2.2 min (3 steps) on 16 vCPUs, summing to 7.0 min."]}}